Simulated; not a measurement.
{"formula": "SiO2", "space_group": "C2/c", "property": "point defect", "of": {"defect": "O vacancy", "site": ["O", "8f", 0.2343, 0.3536, 0.6721]}, "method": {"name": "DD-RSH-CAM supercell at one k-point, with the atoms held where r²SCAN left them after a search in PBEsol, and corrected for its size", "program": "VASP 6.6.1, with our DFT code for the band gap and the permittivities, and pydefect 0.10.1 for the correction", "known_error": "Seven anion vacancies' levels were 0.2 eV from measured ones on average."}, "notes": ["Charges from +2 to 0 were calculated, in a supercell of 96 atoms whose images lie 11.3 Å apart. There, at one mean-value k-point, away from Γ, VASP relaxed ten defect structures with PBEsol, and then, with r²SCAN, the best at each charge that the defect held. A relaxation stops, often at its first step in the second functional, once it is predicted to gain under 4 meV more in the first or 8 meV in the second, and that gain is counted. One that runs out of steps may have up to 50 meV left. The size correction (after Kumagai and Oba) uses a static permittivity of 5.0 to 5.2 by axis. Of three sites it is on the one that is lowest at a charge of +2, by 0.19 and 2.43 eV in PBEsol. Its other charges were started only there, and on another site its levels may differ. Of the five sites that O has, only three were calculated.", "Only the nearest neighbours are listed, so longer bonds may be left out.", "In our tests on nine oxides of Zn, Cd or main-group metals, DD-RSH-CAM's gap was always wider than the measured one, by 0.7 eV on average. So this gap may be too wide, and levels may lie nearer one edge or both than is given.", "The remaining notes are on the crystal's structure and ground state.", "The measured crystal that matches it was made under high pressure, and may be only metastable at normal pressure.", "A real form can lie above another if it is made at high pressure or temperature. DFT can also misrank two forms, as r²SCAN puts rutile above anatase, and hcp Co above bcc.", "The gap in r²SCAN is typically 20 to 30% too narrow, by our tests."], "caution": "Some of these results are doubtful; see the notes after them.", "values": {"host_band_gap_eV": 10.51, "stable_charges": [2, 0], "further_charges_may_be_stable": true, "transition_levels": [{"charges": "+2/0", "above_valence_band_eV": 5.4, "below_conduction_band_eV": 5.11}]}, "structure": {"cell": {"a": 7.148, "b": 12.396, "c": 7.134, "beta": 119.56}, "sites": [["Si", "8f", 0.1822, 0.1415, 0.0725], ["Si", "8f", 0.216, 0.4081, 0.4588], ["O", "4c", 0.25, 0.25, 0], ["O", "4e", 0, 0.3659, 0.25], ["O", "8f", 0.0759, 0.1261, 0.5606], ["O", "8f", 0.209, 0.4617, 0.977], ["O", "8f", 0.2343, 0.3536, 0.6721]], "relaxed_in": "r²SCAN", "starting_structure": "a measured one from the Crystallography Open Database"}, "ground_state": {"method": "r²SCAN", "program": "our DFT code", "energy_above_hull_meV_per_atom": 14, "magnetic_order": "none"}, "notes_on_the_results": {"notes": ["VASP then ran DD-RSH-CAM on three of the defect's structures and on the perfect cell, with the atoms held. Those are the states that were stable in r²SCAN or might become so, and the hybrid hasn't tested any other charge. The valence-band top is the perfect cell's highest level, moved by r²SCAN's step from its k-point to the true top, and the gap of 10.5 eV is DD-RSH-CAM's by our DFT code. DD-RSH-CAM's share of exact exchange falls from 100% at short range to 39% at long range, which is the inverse of the crystal's electronic permittivity, and is half way between at 0.3 Å.", "As the Fermi level rises through the gap, the defect's charge goes from +2 to 0. (+2/0) lies 5.40 eV above the valence-band top and 5.11 eV below the conduction-band bottom. It takes more than one electron at once (negative U), and there the charge +1 lies 1.83 eV higher. No negative state was found to be stable in the gap.", "Counting from the valence-band top, the study from r²SCAN's energies, in HSE06's gap of 7.7 eV, has (+2/0) at 3.28 eV. That puts (+2/0) 4.42 eV below HSE06's conduction-band bottom.", "At a charge of +2, one Si atom nearby moves 1.2 Å away from the site, and then has 4 O at 1.58 to 1.81 Å, while one other Si atom moves 1.1 Å away from the site. At a charge of 0, its 2 nearest Si (at first 1.61 Å away) move about 0.3 Å inwards.", "No run was made at a negative charge, since the search stops where PBEsol shows no level of the defect's own for more electrons, so such a state isn't ruled out.", "The remaining notes are on the crystal's structure and ground state.", "The crystal lies 14 meV per atom above another structure of this formula, a measured one (COD 9005017) in space group P3_221."]}, "run_times": {"this_property": ["Our DFT code, r²SCAN DFPT permittivity and Born charges with their ground state (24 atoms, 40 k-points, further k-points of its own for the field's response): 45 s on 4 vCPUs (Intel Xeon Platinum 8259CL).", "Our DFT code, RPA@r²SCAN dielectric matrix at one q-point with its ground state (24 atoms, 3 k-points, 1,147 empty bands, 150 eV screening cutoff): 15 s on 16 vCPUs (AMD EPYC).", "Our DFT code, DD-RSH-CAM single point (24 atoms, 3×3×3 k-mesh): 59 s on 16 vCPUs (AMD EPYC).", "Our DFT code, DD-RSH-CAM's screened stand-in single point with band energies (24 atoms, 3×3×3 k-mesh, bands at 1 k-point): 90 s on 16 vCPUs (Intel Xeon).", "Our DFT code, r²SCAN single point (24 atoms, 40 k-points): 9 s on 4 vCPUs (Intel Xeon Platinum 8488C).", "Our DFT code, HSE06 single point with band energies (24 atoms, 3×3×3 k-mesh, bands at 1 k-point): 50 s on 16 vCPUs (Intel Xeon).", "Our DFT code, r²SCAN single point with band energies (24 atoms, 4×4×4 k-mesh, bands at 4 k-points): 15 s on 4 vCPUs (Intel Xeon 6975P-C).", "Our DFT code, r²SCAN DFPT Γ-point phonons, permittivity and Born charges with their ground state (24 atoms, 40 k-points, further k-points of its own for the field's response): 2.4 min on 4 vCPUs (Intel Xeon 6975P-C).", "pydefect, finite-size charge corrections, 10 runs: 2 to 3 s each on 4 vCPUs, summing to 24 s.", "Its runs, timed or not, include those on the perfect crystal, and the semilocal search for the defect's structures."]}}